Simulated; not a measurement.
{"formula": "C5H9Cl4FeN2", "space_group": "P2_1", "property": "refractive index and optical absorption", "method": {"name": "r²SCAN+rVV10 by independent particles, moved to HSE06's gap, without excitons, local fields, phonons or spin–orbit coupling", "program": "dft", "known_error": "We have no test on magnets, and in our tests on 54 other crystals with direct gaps over 1.2 eV, it missed the refractive index measured below the gap by 3% on average."}, "notes": ["In a magnet one shift for all transitions is crude, and those within an ion's own shell, which colour many such crystals, are missing.", "The onsets share the error of HSE06's gap. In our tests on 44 magnetic insulators of 3d metals, HSE06 missed the measured gap, mostly an edge of absorption, by 0.7 eV on average, and was usually too wide.", "Coordinates of k are in the reciprocal axes of the conventional cell.", "The remaining notes are on the crystal's structure and ground state.", "Without a U, the gap in r²SCAN+rVV10 of a compound with moments on an open d shell can be several times too narrow.", "r²SCAN+rVV10 can choose the wrong magnetic order, or give one to a crystal that really has none."], "caution": "The crystal's structure or ground state is in some doubt; see the notes after the results.", "values": {"refractive_index_at_long_wavelengths": 1.71, "electronic_permittivity": 2.93, "refractive_index_at_589_nm": 1.76, "refractive_index_at_589_nm_by_polarisation": {"along b": 1.74, "at 38° from c": 1.74, "at 38° from a": 1.78}, "birefringence_at_long_wavelengths": 0.041, "birefringence_at_589_nm": 0.042, "abbe_number": 20, "onset_of_direct_absorption_at_1_per_μm_eV": 3.42, "onset_above_band_gap_eV": 0.03, "onset_of_direct_absorption_at_10_per_μm_eV": 3.96, "direct_absorption_at_589_nm_per_μm": 0, "efficiency_of_an_ideal_solar_cell_0.5_μm_thick_by_direct_absorption_percent": 1.4}, "structure": {"cell": {"a": 6.169, "b": 13.748, "c": 6.452, "beta": 90.01}, "sites": [["N", "2a", 0.0994, 0, 0.1212], ["N", "2a", 0.0636, 0.3975, 0.0793], ["H", "2a", -0.1652, 0.5188, 0.5629], ["H", "2a", 0.0139, 0.1136, 0.3185], ["H", "2a", 0.1823, 0.8852, 0.6864], ["H", "2a", 0.2696, 0.3529, 0.3179], ["H", "2a", 0.1592, 0.2578, 0.1618], ["H", "2a", 0.2971, 0.1008, 0.2673], ["H", "2a", 0.2154, 0.4448, 0.797], ["H", "2a", 0.388, 0.0197, 0.9412], ["H", "2a", 0.3676, 0.3329, 0.0616], ["Fe", "2a", 0.2526, 0.6926, 0.2473], ["C", "2a", 0.1463, 0.0625, 0.2976], ["C", "2a", 0.1321, 0.9186, 0.8297], ["C", "2a", 0.0803, 0.4473, 0.9029], ["C", "2a", 0.2344, -0.0167, 0.956], ["C", "2a", 0.2257, 0.331, 0.1613], ["Cl", "2a", 0.0982, 0.2079, 0.7137], ["Cl", "2a", 0.3278, 0.6771, 0.9148], ["Cl", "2a", 0.4058, 0.8269, 0.3644], ["Cl", "2a", 0.3584, 0.5589, 0.4062]], "relaxed_in": "r²SCAN+rVV10", "starting_structure": "a measured one from the Crystallography Open Database"}, "ground_state": {"method": "r²SCAN+rVV10", "program": "dft", "energy_above_hull_meV_per_atom": 176, "magnetic_order": "antiferromagnetic"}, "notes_on_the_results": {"notes": ["Every transition is moved up by 1.20 eV, which makes the least direct gap 3.41 eV, as in HSE06. The band gap in HSE06 is 3.38 eV, and without phonons nothing is absorbed between the two.", "The transition across r²SCAN+rVV10's least direct gap, at the zone-boundary point k = (0.5, 0, 0), is forbidden or nearly so: its Kane energy 2|p|²/m is under 0.01 eV. The first transition at that point whose mean Kane energy is 1 eV or more lies 2.97 eV higher.", "Some polarisation reaches 1 per μm at 3.41 eV, and at 3.55 eV all of them do, a spread of 0.15 eV. The first polarisation lies at 38° from a and the last at 37° from c, 89° apart.", "Up to 10 eV, the mean ε₂, smoothed by 0.1 eV, has 6 peaks, of which the lowest in energy and the most prominent are 1.6 at 4.2 eV, 3.4 at 6.4 eV, 3.1 at 7.1 eV and 1.2 at 8.5 eV.", "The remaining notes are on the crystal's structure and ground state.", "The crystal's relaxation moved far from the starting structure.", "Its volume ends 9% smaller than in the measured structure from which it began. The calculation leaves out thermal and zero-point expansion."]}, "run_times": {"this_property": ["HSE06 single point with band energies (42 atoms, 16 k-points, bands at 4 k-points, spin-polarised): 77 s on 32 vCPUs (Intel Xeon).", "r²SCAN+rVV10 single point with independent-particle optics (42 atoms, 72 k-points, 213 bands, k·p interpolation between the k-points, spin-polarised): 5.5 min on 16 vCPUs (Intel Xeon).", "r²SCAN+rVV10 single point with independent-particle optics (42 atoms, 72 k-points, 1 k-point for the optics, 69 empty bands, spin-polarised): 4.3 min on 16 vCPUs (Intel Xeon).", "Together these used 3.3 vCPU-hours."]}}